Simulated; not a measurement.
{"formula": "ZnGa2Te3S", "space_group": "P1", "property": "large polarons", "method": {"name": "r²SCAN+rVV10, by Fröhlich's model and Feynman's solution of it, from the band masses, the Born charges and the vibrations at Γ, with the response to a field in r²SCAN", "program": "dft", "known_error": "In our tests on six simple semiconductors and halides, the electrons' coupling lay within 20% of the value that follows from measurements in five (listed by Devreese, arXiv:cond-mat/0004497) and was half of it in CuCl (whose measured phonon we took from memory), and holes, edges of d or f bands and compounds of Pb, Bi or Po weren't tested."}, "notes": ["Spin–orbit coupling is left out. Where an edge is made of the levels of Te, other than s levels, it can change that carrier's mass severalfold, and the other values change with the mass.", "Masses are in electron masses, at the polar phonons' energy from each band edge, and α is the Fröhlich coupling. The model leaves out short-range forces, which can trap a carrier whatever its α.", "Here k is in the reciprocal vectors of the cell that is given.", "The remaining notes are on the crystal's structure and ground state.", "The gap in r²SCAN+rVV10 is typically 20 to 30% too narrow, by our tests.", "With spin–orbit coupling a gap in r²SCAN+rVV10 is usually too narrow, so it needn't be nearer the real one than the gap without."], "caution": "Some of these results are doubtful; see the notes after them.", "values": {"electron_frohlich_coupling": 0.331, "electron_polaron_binding_meV": 9.3, "electron_polaron_mass_m_e": 0.23, "hole_frohlich_coupling": 0.547, "hole_polaron_binding_meV": 15, "hole_polaron_mass_m_e": 0.47, "mean_longitudinal_polar_phonon_meV": 28}, "structure": {"cell": {"a": 5.817, "b": 5.843, "c": 6.986, "alpha": 114.53, "beta": 113.03, "gamma": 91.38}, "sites": [["Zn", "1a", 0, 0, 0], ["Ga", "1a", 0.5345, 0.5364, 0.0028], ["Ga", "1a", 0.7601, 0.3014, 0.5267], ["Te", "1a", 0.147, 0.1331, 0.7376], ["Te", "1a", 0.3871, 0.8898, 0.2806], ["Te", "1a", 0.9236, 0.4291, 0.2779], ["S", "1a", 0.6452, 0.6459, 0.7617]], "relaxed_in": "r²SCAN+rVV10", "starting_structure": "a calculated one from the Open Quantum Materials Database"}, "ground_state": {"method": "r²SCAN+rVV10", "program": "dft", "energy_above_hull_meV_per_atom": 29, "magnetic_order": "none"}, "notes_on_the_results": {"notes": ["ε∞ is 8.31 and ε₀ is 11.2, and 1/ε∞ − 1/ε₀, as a mean over directions, is 0.0311. The longitudinal polar modes that screen most lie between 18 and 41 meV.", "Electrons, at the zone-boundary point k = (0.5, 0.5, −0.5): the conductivity mass is 0.22, and α uses ⟨√m⟩² = 0.22. Summed over the polar modes, α is 0.33, and with a mean phonon of 28 meV the length √(ħ/2mω) is 24.7 Å. The polaron is bound by 9.3 meV, and its mass is 0.23.", "Holes, at Γ: the conductivity mass is 0.41, and α uses ⟨√m⟩² = 0.59. Summed over the polar modes, α is 0.55, and with a mean phonon of 28 meV the length √(ħ/2mω) is 15.3 Å. The polaron is bound by 15.3 meV, and its mass is 0.47. With the band's anisotropy, the coupling adds to the polaron's mass, to first order, as α = 0.84 would in a round band. By direction and band, the masses run from about 0.11 to 11 or more, so one mass stands for them only roughly.", "Each band within 0.12 eV of an edge is calculated out to 0.4 Å⁻¹ from it, and interpolated smoothly between the calculated directions. The conductivity mass is from the carriers' mean squared speed in those bands, by Boltzmann's weights. Their kT is set to two fifths of the phonons' energy, so that a parabolic band's current would be carried at that energy.", "For the coupling and the range of masses, a band is taken as a parabola in each direction, which understates α and the polaron's mass where it flattens further out. Where it doesn't reach the phonons' energy, the parabola is fitted where it comes nearest to that, and is rough. In the coupling, a split-off band counts by its Boltzmann factor at 300 K, or is left out if it's over 0.04 eV away and flat in some direction. A polaron's mass is the conductivity mass times the factor that Feynman's whole solution gives for the ellipsoid that best fits its band.", "With so narrow a calculated gap, ε∞ and a light band's mass can be far off, and the polarons' values with them."]}, "run_times": {"this_property": ["r²SCAN+rVV10 finite-difference Γ-point phonons with their ground state (7 atoms, 96 k-points): 2.1 min on 16 vCPUs (AMD EPYC).", "r²SCAN DFPT permittivity and Born charges with their ground state (7 atoms, 96 k-points, 294-point k-mesh for the density and further k-points of its own for the field's response): 91 s on 16 vCPUs (AMD EPYC).", "r²SCAN+rVV10 single point with band energies, 2 runs (7 atoms, 4×4×4 k-mesh, bands at 189 k-points): 11 to 13 s each on 16 vCPUs (AMD EPYC).", "r²SCAN+rVV10 single point with band energies, 3 runs (7 atoms, 4×4×4 k-mesh): from 14 s (bands at 15 k-points) to 19 s (bands at 16 k-points) on 4 vCPUs (AMD EPYC), summing to 48 s.", "r²SCAN+rVV10 single point with band energies, 7 runs (7 atoms, 4×4×4 k-mesh): from 13 s to 43 s (both of those: bands at 15 k-points) on 4 vCPUs (Intel Xeon), summing to 3.2 min.", "Together these used 81 vCPU-minutes."]}}